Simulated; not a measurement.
{"formula": "ScWN3", "space_group": "R3c", "property": "infrared spectrum", "method": {"name": "r²SCAN, from the harmonic vibrations at Γ and the Born charges", "program": "dft", "known_error": "In our tests of r²SCAN on 200 measured infrared and Raman lines of 41 crystals, half of the frequencies were within 1.6% and nine in ten within 7%, soft ones worst, but no intensity was compared with a measurement."}, "notes": ["By symmetry, the optical modes are 4A1 + 9E, seen in both Raman and infrared spectra; and 5A2, seen in neither.", "Only a few kinds of bond are examined in naming a mode's motion, so it may also stretch others.", "The lines are at their harmonic, transverse frequencies. Stability away from Γ wasn't calculated. Intensities are areas, averaged over directions and for a mole of the formula as it's written. A relative one has the largest as 100, and is null where symmetry forbids the line. Brackets give the direction of the field that is absorbed. Only the main shares of the kinetic energy are given.", "The values leave out spin–orbit coupling.", "The remaining notes are on the crystal's structure and ground state.", "The gap in r²SCAN is typically 20 to 30% too narrow, by our tests.", "With spin–orbit coupling a gap in r²SCAN is usually too narrow, so it needn't be nearer the real one than the gap without."], "caution": "Some of these results are doubtful; see the notes after them.", "structure": {"cell": {"a": 5.318, "c": 14.16}, "sites": [["Sc", "6a", 0, 0, 0], ["W", "6a", 0, 0, 0.2207], ["N", "18b", 0.0545, 0.3402, 0.2782]], "relaxed_in": "r²SCAN", "starting_structure": "a calculated one from the Alexandria database"}, "values": {"infrared_active_lines": 13, "strongest_line_cm-1": 183, "its_intensity_km_per_mol": 3357, "total_intensity_km_per_mol": 16192, "highest_polar_longitudinal_frequency_cm-1": 866, "lines": [{"frequency_cm-1": 161, "symmetry": "E (⊥ c)", "relative_intensity": 3, "raman_active": true, "kinetic_energy": "W 78%"}, {"frequency_cm-1": 177, "symmetry": "A2", "relative_intensity": null, "raman_active": false, "kinetic_energy": "W 64%, Sc 35%"}, {"frequency_cm-1": 183, "symmetry": "E (⊥ c)", "relative_intensity": 100, "raman_active": true, "kinetic_energy": "N 41%, Sc 35%, W 24%"}, {"frequency_cm-1": 213, "symmetry": "A1 (∥ c)", "relative_intensity": 2, "raman_active": true, "kinetic_energy": "Sc 78%, W 21%"}, {"frequency_cm-1": 252, "symmetry": "E (⊥ c)", "relative_intensity": 55, "raman_active": true, "kinetic_energy": "Sc 75%"}, {"frequency_cm-1": 291, "symmetry": "A2", "relative_intensity": null, "raman_active": false, "kinetic_energy": "Sc 65%, W 35%"}, {"frequency_cm-1": 296, "symmetry": "E (⊥ c)", "relative_intensity": 12, "raman_active": true, "kinetic_energy": "Sc 51%, N 43%"}, {"frequency_cm-1": 335, "symmetry": "E (⊥ c)", "relative_intensity": 71, "raman_active": true, "kinetic_energy": "N 93%"}, {"frequency_cm-1": 339, "symmetry": "A1 (∥ c)", "relative_intensity": 36, "raman_active": true, "kinetic_energy": "N 89%", "motion": "stretches W–N"}, {"frequency_cm-1": 370, "symmetry": "A2", "relative_intensity": null, "raman_active": false, "kinetic_energy": "N 100%"}, {"frequency_cm-1": 426, "symmetry": "E (⊥ c)", "relative_intensity": 45, "raman_active": true, "kinetic_energy": "N 95%"}, {"frequency_cm-1": 436, "symmetry": "A1 (∥ c)", "relative_intensity": 13, "raman_active": true, "kinetic_energy": "N 96%"}, {"frequency_cm-1": 509, "symmetry": "E (⊥ c)", "relative_intensity": 9, "raman_active": true, "kinetic_energy": "N 97%"}, {"frequency_cm-1": 589, "symmetry": "A2", "relative_intensity": null, "raman_active": false, "kinetic_energy": "N 100%"}, {"frequency_cm-1": 656, "symmetry": "E (⊥ c)", "relative_intensity": 100, "raman_active": true, "kinetic_energy": "N 98%", "motion": "stretches W–N"}, {"frequency_cm-1": 712, "symmetry": "E (⊥ c)", "relative_intensity": 4, "raman_active": true, "kinetic_energy": "N 93%", "motion": "stretches W–N"}, {"frequency_cm-1": 777, "symmetry": "A1 (∥ c)", "relative_intensity": 33, "raman_active": true, "kinetic_energy": "N 99%", "motion": "stretches W–N"}, {"frequency_cm-1": 961, "symmetry": "A2", "relative_intensity": null, "raman_active": false, "kinetic_energy": "N 99%", "motion": "stretches W–N"}]}, "ground_state": {"method": "r²SCAN", "program": "dft", "energy_above_hull_meV_per_atom": 49, "magnetic_order": "none"}, "notes_on_the_results": {"notes": ["The second strongest line, at 656 cm⁻¹, is 100% as strong as the strongest, so a small error could make them change places.", "The Born charges, as means over directions and each element's atoms, are 4.43 for Sc, 8.05 for W and −4.16 for N. A line's dipole needn't follow from the mean Born charges, since their principal values run from 5.40 to 9.38 for W and from −7.15 to −2.31 for N.", "In this method a strain lowers the structure's energy, so it is mechanically unstable, and these values are for it undistorted."]}, "run_times": {"this_property": ["r²SCAN DFPT Γ-point phonons, permittivity and Born charges with their ground state (10 atoms, 5×5×5 k-mesh, further k-points of its own for the field's response): 23 s on 16 vCPUs (AMD EPYC)."]}}